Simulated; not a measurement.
{"film": "amorphous In–Ga–Zn oxide (In:Ga:Zn = 4:1:1)", "defect": "an oxygen vacancy", "method": "Plane-wave PAW DFT in VASP 6.6.1, with the potentials In_d, Ga_d_GW, Zn, O and H, at 450 eV, in a periodic amorphous cell of about 72 metal atoms, made self-consistent at the one k-point (¼, ¼, ¼). Each run begins with a rough one in PBEsol, which in a charged cell gives a BRMIX warning, as it starts from neutral atoms. Every run is a single point at a structure that r²SCAN relaxed in our DFT code, in a cell that a learned potential had quenched. A defect's structure is a minimum from a search about one site. It needn't be the lowest there, nor its charge the stable one. The cell has one defect for about 100 O, and a uniform background cancels any charge. Its O are matched to the perfect film's by the least movement, which also names any vacant site, and a distance from the defect is from the nearest of that site and its H. r²SCAN and LAK are meta-GGAs, and HSE06 is a screened hybrid. A shift is a core electron's binding energy, as XPS sees it, less its element's mean in the perfect cell. An initial-state shift has no hole, and is that of the depth of r²SCAN's 1s level, for the metals too. A shift with the hole comes from the cost in total energy of taking an electron from one atom's O 1s, In 3d, Ga 2p or Zn 2p shell and out of the cell, while the valence electrons relax, without spin, and the atoms and the other core electrons are held. That cost less the 1s level's depth is set against its mean over eight O, or two atoms of that metal, drawn at random from the perfect cell, and the difference is added to the initial-state shift. A defect's cell is aligned with the perfect one on the levels of the half of the atoms that lie furthest from the defect. The atoms described are any hydroxyl's O, the nearest metal to any H on metal and, where electrons are trapped, the nearby metal or pair of metals whose spheres gain most s electrons in r²SCAN. Beside an H, those must also match the metals that hold the electrons in our DFT code. If that leaves no O or no metal, the most changed one is added, which is that within 4 Å whose 1s level the defect moves most, up or down. In, Ga and Zn count as bonded to O within 2.65, 2.35 and 2.5 Å, and to H within 2.45, 2.2 and 2.25, and H to O within 1.3.", "film's_making": "The film is modelled by 7 cubic, periodic and stoichiometric cells of 174 atoms, with no surface and no hydrogen of their own. A learned potential cooled each from a melt, at 10 K/ps from 1,900 to 700 K, at no pressure. 1 more of this film's cells was dropped for beginning to crystallise. r²SCAN relaxed the cells to zero pressure, though a cube keeps a shear stress of about 1 GPa, and aged them: it put a vacancy (neutral, and +2) or a proton at each O, or a hydride beside each metal atom, relaxed, undid that and relaxed again, and kept any form that was over 0.04 eV lower with no O–O or metal–metal bond. A wider search can still find lower ones. A sputtered or ALD film isn't made so, and its structure may differ.", "known_errors": "An initial-state shift can have the wrong sign beside a defect: in our first 450 or so defects, r²SCAN's hole added 0.4 to 1.0 eV at a hydroxyl, and took 0.3 to 1.0 eV from a metal with trapped electrons, 0.2 ± 0.1 from a hydride's metal and 0.1 ± 0.2 from an O beside a vacancy. Beside a charged defect that was alone, with no free carriers, the shifts would be roughly 0.2 eV higher for each positive charge and lower for each negative one, which can be 100% of them, and that isn't added. The few drawn atoms leave the zero of the shifts with a hole unsure by about 0.04 eV, or 8% of a shift of 0.5 eV. In five defects' cells, a cutoff of 600 eV or four k-points moved r²SCAN's shifts by at most 0.01 eV, or 2% of their mean size. Between gases, such shifts were within about 5% of those of PySCF with all electrons, though each metal had only two or three gases. No larger cell was tried, and no second code has repeated a film.", "lab_check": "Against hydroxyls' measured O 1s shifts in eight crystalline hydroxides and oxyhydroxides, r²SCAN's were 14% (0.16 eV) off on average, mostly too small, which passes our bar of 25%. LAK's and HSE06's were 12% off. In amorphous InGaZnO₄, ZnGa₂O₄ and ZnAl₂O₄, seven separations of O 1s from a metal's line, less the same in that metal's own oxide, were 92% (0.23 eV) off in r²SCAN, which misses that bar, though the sources themselves scatter by 0.1 to 0.3 eV. The shifts of metal–metal bonds in GaSe and InSe had the right sign and were 33% too small, but are too few for a test. No shift at a vacancy or a hydride was checked.", "series": "XPS shifts: oxygen vacancies in amorphous In–Ga–Zn oxide (In:Ga:Zn = 4:1:1)", "cell": {"name": "cell 3, site 166", "atoms_with_no_defect": "In48 Ga12 Zn12 O102", "side_Å": 13.18, "film's_density_g/cm³": 6.37}, "charge": "+2", "metals_about_the_vacant_site_in_the_perfect_film": "In2GaZn", "atoms_within_4_Å_of_the_defect_or_described_below,_by_their_numbers_in_this_cell,_xyz_in_Å": "the vacant site: 0.00 0.00 0.00; O 118: 1.21 1.85 -0.54; Ga 54: -0.44 1.81 -1.36; In 20: -0.47 -1.57 -1.65; In 6: 2.19 0.85 0.96; O 81: -2.23 -1.07 -0.63; O 86: 0.23 -2.59 0.01; O 91: -0.63 0.44 -2.62; Zn 69: -2.16 -0.88 1.44; O 170: -1.99 1.96 -0.39; O 108: -0.92 -0.03 2.79; O 78: 1.84 -0.84 2.18; O 139: 2.98 -0.71 -0.27; O 92: 1.43 -1.40 -2.49; In 13: 2.42 -2.50 0.94; O 112: 1.59 1.90 2.70; In 42: -3.59 0.61 -0.99; In 27: -0.51 2.25 2.99; O 121: -1.53 -2.63 2.28; In 8: 0.37 -1.99 3.21; Ga 59: -1.00 -3.71 0.80; O 130: -3.76 0.23 1.23", "about_this_form": ["The film doesn't go back once this defect is undone, so its changes include a lasting rearrangement."], "atoms": [{"line": "O 1s of atom 121", "is": "the most changed O within 4 Å", "neighbours_(and_how_many_O_each_metal_has)": "Ga at 1.91 Å (4 O), Zn at 2.04 Å (4 O), In at 2.14 Å (5 O), In at 2.21 Å (6 O)", "from_the_defect_Å": 3.8, "in_the_perfect_film": "Ga at 1.86 Å (4 O), In at 2.05 Å (5 O), In at 2.10 Å (5 O)", "moved_from_there_Å": 0.27, "initial-state_shift_in_r²SCAN_eV": 0.7, "of_which_the_change_from_the_perfect_film_eV": 0.68, "shift_with_the_hole_eV": {"r²SCAN": 0.72, "LAK": 0.72, "HSE06": 0.74}}, {"line": "In 3d of atom 20", "is": "the most changed metal within 4 Å", "neighbours": "O at 2.06, 2.08, 2.09, 2.23 and 2.24 Å; nearest metal Zn at 3.21 Å", "from_the_defect_Å": 2.33, "in_the_perfect_film": "O at 2.06, 2.10, 2.12, 2.20, 2.27 and 2.34 Å; nearest metal Ga at 3.07 Å", "moved_from_there_Å": 0.12, "initial-state_shift_in_r²SCAN_eV": 0.14, "of_which_the_change_from_the_perfect_film_eV": 0.55, "shift_with_the_hole_eV": {"r²SCAN": 0.04, "LAK": 0.03, "HSE06": 0.07}}], "other_atoms_within_4_Å": {"columns": "the atom (and its neighbours), its distance from the defect in Å, its initial-state shift in r²SCAN, and the change in that from the perfect film, in eV", "rows": ["O 118 (In2Ga) 2.28 0.47 0.40", "Ga 54 (4 O, was 5 O) 2.31 0.01 0.13", "In 6 (5 O, was 6 O) 2.53 0.05 0.20", "O 81 (In2Zn2) 2.55 0.38 0.47", "O 86 (In2Ga) 2.60 -0.32 0.10", "O 91 (In3Ga) 2.73 0.33 0.42", "Zn 69 (4 O, was 5 O) 2.74 0.39 0.32", "O 170 (In2Ga, was In2GaZn) 2.82 0.22 -0.05", "O 108 (In2GaZn) 2.94 0.45 -0.11", "O 78 (In3Zn) 2.98 -0.06 -0.22", "O 139 (In3Ga) 3.07 -0.27 -0.25", "O 92 (In3Ga) 3.19 -0.06 0.05", "In 13 (6 O, was 5 O) 3.60 -0.18 -0.25", "O 112 (In3Zn) 3.67 0.34 0.22", "In 42 (6 O) 3.77 -0.05 0.03", "In 27 (6 O) 3.77 0.35 0.06", "In 8 (6 O, was 5 O) 3.80 0.32 0.13", "Ga 59 (4 O) 3.93 0.12 0.31", "O 130 (In3Zn) 3.97 0.13 0.17"]}, "initial-state_shifts_in_r²SCAN_of_the_cell's_101_O": {"mean_change_from_the_perfect_film_of_the_12_within_4_Å_eV": 0.16, "greatest_eV": {"here": 0.85, "at_the_same_sites_in_the_perfect_film": 0.9}, "number_over_+0.8_eV": {"here": 1, "at_the_same_sites_in_the_perfect_film": 2}}, "rough_addition_to_the_shifts_beside_the_defect_if_it_were_alone,_with_no_background_or_free_carriers,_as_a_point_charge_in_the_film's_calculated_static_permittivity_eV": 0.36, "mean_seconds_for_one_hole_on_16_vCPUs,_with_the_last_two_starting_from_r²SCAN's_orbitals": {"the start in PBEsol": 280, "r²SCAN": 436, "LAK": 596, "HSE06": 2466}, "run_times": ["r²SCAN ground state, with core levels and field gradients, in VASP, 2 runs (173 to 174 atoms): 561 to 594 s each on 16 vCPUs (AMD EPYC, Intel Xeon).", "single points with a core hole in r²SCAN, then LAK, then HSE06, in VASP, 2 runs (173 atoms): 3,540 to 4,021 s each on 16 vCPUs (AMD EPYC, Intel Xeon).", "LAK ground state, with core levels and field gradients, in VASP (173 atoms): 637 s on 16 vCPUs (Intel Xeon).", "HSE06 ground state, with core levels and field gradients, in VASP (173 atoms): 3,531 s on 16 vCPUs (AMD EPYC)."]}